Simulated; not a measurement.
{"formula": "Be4Te3Se", "space_group": "P-4m2", "property": "point defect", "of": {"defect": "Te vacancy", "site": ["Te", "2f", 0.5, 0.5, 0.2595]}, "method": {"name": "r²SCAN supercell at one k-point, searched from several starting structures in PBEsol, corrected for its size, and set against HSE06's band edges", "program": "VASP 6.6.1, with our DFT code for the band edges and the permittivity, and pydefect 0.10.1 for the correction", "known_error": "Seven anion vacancies' levels were 0.6 eV from measured ones on average; formation energies were 0.5 eV off for Schottky and Frenkel pairs, nearly all in halides, and a like calculation of neutral oxygen vacancies was 0.8 eV off."}, "notes": ["The remaining notes are on the crystal's structure and ground state.", "The gap in r²SCAN is typically 20 to 30% too narrow, by our tests.", "With spin–orbit coupling a gap in r²SCAN is usually too narrow, so it needn't be nearer the real one than the gap without."], "caution": "Some of these results are doubtful; see the notes after them.", "values": {"host_band_gap_eV": 2.63, "stable_charges": [2, 1, 0], "further_charges_may_be_stable": true, "transition_levels": [{"charges": "+2/+1", "above_valence_band_eV": 1.23, "below_conduction_band_eV": 1.4}, {"charges": "+1/0", "above_valence_band_eV": 1.36, "below_conduction_band_eV": 1.26}], "formation_energy_with_fermi_level_at_valence_band_top_eV": {"+2": 1.1, "+1": 2.33, "0": 3.7}, "formation_energy_with_fermi_level_in_mid_gap_eV": 3.64, "growth_for_these_energies": {"favours_the_defect": "most", "chemical_potentials_from_elements_at_0_K_eV": {"Te": -0.93}, "in_equilibrium_with": ["the phases into which the crystal would decompose, in its place", "elemental Be", "solid BeTe from the Materials Project"]}, "opposite_growth": {"chemical_potentials_from_elements_at_0_K_eV": {"Te": 0.0}, "in_equilibrium_with": ["the phases into which the crystal would decompose, in its place", "elemental Te"], "adds_to_formation_energy_eV": 0.93}, "unpaired_electrons": {"+2": 0, "+1": 1, "0": 0}, "capture_of_a_carrier": {"charge_before": 0, "captures": "hole", "zero_phonon_line_eV": 1.36, "relaxation_energy_eV": 0.87, "mean_phonon_energy_meV": 37, "huang_rhys_factor": 23.5, "classical_barrier_to_nonradiative_capture_eV": 0.07, "emission_peak_if_radiative_eV": null, "emission_width_at_300_K_eV": null}}, "structure": {"cell": {"a": 3.92, "c": 11.049}, "sites": [["Be", "2g", 0, 0.5, 0.13], ["Be", "2g", 0, 0.5, 0.6103], ["Te", "1a", 0, 0, 0], ["Te", "2f", 0.5, 0.5, 0.2595], ["Se", "1d", 0, 0, 0.5]], "relaxed_in": "r²SCAN", "starting_structure": "a calculated one, made by putting other elements into a structure from the Materials Project or the Crystallography Open Database and relaxing it with the learned potential PET-OMat"}, "ground_state": {"method": "r²SCAN", "program": "our DFT code", "energy_above_hull_meV_per_atom": 28, "magnetic_order": "none"}, "notes_on_the_results": {"notes": ["Charges from +2 to 0 were calculated, in a supercell of 64 atoms whose images lie 11.1 Å apart. There, at one mean-value k-point, away from Γ, VASP relaxed eight defect structures with PBEsol, and then, with r²SCAN, the best at each charge that the defect held. A relaxation stops, often at its first step in the second functional, once it is predicted to gain under 4 meV more in the first or 8 meV in the second, and that gain is counted. One that runs out of steps may have up to 50 meV left. The size correction (after Kumagai and Oba) uses a static permittivity of 8.1 to 8.2 by axis. Of two sites it is on the one that is lowest at a charge of +2, by 0.04 eV in PBEsol. Its other charges were started only there, and on another site its levels may differ.", "Aligned by the mean electrostatic potential, HSE06's valence-band top lies 0.30 eV below r²SCAN's, and its conduction-band bottom 0.03 eV above r²SCAN's, whose gap is 2.30 eV with the supercell's settings. These values leave out spin–orbit coupling, which narrows the ground state's gap by 0.28 eV. Unless it is said below, a deep level stays put while those edges move, so its depth changes by that edge's shift.", "At a charge of +2, its 4 nearest Be (at first 2.43 Å away) move about 0.5 Å outwards. At a charge of +1, with one unpaired electron and 69% of the atoms' spin on four Be, its 4 nearest Be (at first 2.43 Å away) move about 0.2 Å outwards. At a charge of 0, its 4 nearest Be (at first 2.43 Å away) move by 0.1 to 0.3 Å inwards.", "These energies put the crystal 28 meV per atom above its competing phases of other formulas, which is within the functional's error, so it is taken as level with them, which narrows the chemical potentials' range or fixes them.", "At a charge of 0 the defect can capture a hole from the valence-band top, which frees 1.36 eV. The atoms then move, by 3.4 amu^½ Å in mass-weighted distance, and give 0.87 eV to phonons, so the emission peaks at 0.49 eV. Of that relaxation, 0.06 eV is the correction for the cell's size, mostly for the ions' polarisation beyond it. The motion and its forces are only those within the cell. By the forces that set off that motion, the phonons' mean energy is 37 meV, and so the Huang–Rhys factor is 23. That makes the band 0.42 eV wide at half its height in the cold, and 0.54 eV at 300 K. The two states' parabolas cross 0.07 eV up, which is the classical barrier to capture without light. Any error in HSE06's gap passes into these energies. Stiff modes rule the phonons' mean energy, so the Huang–Rhys factor is a lower bound. By these energies so much of what the capture frees goes to phonons that it would hardly give light, so its peak and width are only for information. In our tests in GaN, this method's emission peaks were 0.15 to 0.9 eV too low.", "No run was made at a negative charge, since the search stops where PBEsol shows no level of the defect's own for more electrons, so such a state isn't ruled out.", "With the Fermi level at the conduction-band bottom, Se on Te's site and a distant vacancy of Se together cost 1.2 eV less, so there this vacancy may turn into such a pair. A separate search, for the crystal's doping limits, found this defect lower, with a formation energy at the valence-band top of 6.08 eV at a charge of −1, 7.99 eV at −2 and 10.85 eV at −3, though perhaps on another site. So a stable charge or a level may be missing or wrong here.", "The charge +1 is stable by only 0.07 eV, which is within this method's error, so it may not be stable at all. HSE06 often makes so wide a gap too narrow, by a few tenths of an eV or, in the widest, by over 2 eV, so levels may lie further from one edge or both than is given, and one just inside the true gap may be missed. The edges' error also passes into the formation energies of charged states, and of those with a shallow or localised carrier."]}, "run_times": {"this_property": ["Our DFT code, r²SCAN single point (8 atoms, 50 k-points): 6 s on 4 vCPUs (AMD EPYC).", "Our DFT code, HSE06 single point with band energies (8 atoms, 50 k-points, bands at 3 k-points): 40 s on 16 vCPUs (AMD EPYC).", "Our DFT code, r²SCAN single point with band energies (8 atoms, 128 k-points, bands at 4 k-points): 10 s on 4 vCPUs (AMD EPYC).", "Our DFT code, r²SCAN DFPT Γ-point phonons, permittivity and Born charges with their ground state (8 atoms, 100 k-points, further k-points of its own for the field's response): 30 s on 16 vCPUs (AMD EPYC).", "pydefect, finite-size charge corrections, 9 runs: 2 to 3 s each on 4 vCPUs, summing to 21 s.", "Its runs, timed or not, include those on the perfect crystal, and any on an element, but not those behind its hull of competing phases."]}}